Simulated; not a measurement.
{"material": "amorphous Al₀.₉B₀.₁O₁.₅ on GaN", "family": "amorphous insulators on GaN and silicon carbide", "design": {"channel": "GaN", "host": "Al", "guest": "B", "share": 0.1, "nitrogen": 0}, "what": "band alignment of amorphous Al₀.₉B₀.₁O₁.₅ on GaN(0001)", "method": "The line-up is the mean of 10 stacks in r²SCAN, and the insulator's edges are the median of 6 vibrating cells in dielectric-dependent PBE0. All were quenched with the learned potential PET-MAD. The channel's edges are HSE06's, with spin–orbit coupling. The code is our DFT code, but for the channel's lattice and spin–orbit shift and the permittivity, which are VASP's. The interfaces are abrupt, with no interlayer. A stack has a gap if r²SCAN gives it over 0.3 eV at its one k-point. The others are averaged in, and the barriers are unsound if they are the majority. VASP is version 6.6.1, in our patched build r9 for the channel, and our patched build r10 for the permittivity. Stacks and cells of the glass are tested by their structures, with limits of our own, and those that fail are left out of the means. A stack fails if no chain of bonds leads through its insulator, if it holds a molecule of N₂, or if it partly crystallised. A cell of the glass fails for either of the last two reasons, and also counts as partly crystallised if neighbouring cations' bond-order vectors q₆ overlap by over 0.5 on average. One with a bond between two anions is also run in r²SCAN on 2×2×2 k-points, and fails unless it has a gap of at least 0.5 eV there. Any that fail several tests are counted under only one. The method's own check against measurements was made without these tests. In 1 of the 6 cells of the glass that count, the relaxation stopped with a force of over 0.1 eV/Å left. The largest is 0.22 eV/Å. PET-MAD gives forces in two ways, as the gradient of its energy and by a quicker direct prediction, which needn't agree with it. The glass alone was quenched with the gradient. The stacks, and the glasses in the method's own check against measurements, were quenched with the direct forces. On average, the middles of the stacks' films are 93% as dense as the glass. The optical permittivity is from r²SCAN in VASP.", "check_against_measurements": {"summary": "Barriers for holes were compared with 18 photoemission values from three groups, mostly of simple oxides on GaN. A change of insulator within one group's values was 0.63 eV off, against 1.03 eV for predicting no change, but among the metal oxides alone it was hardly better than predicting no change. Barriers for electrons failed the same check (1.6 eV off, no better than no change), and oxynitrides, the interface's own dipole and the other properties are unchecked.", "properties": {"barrier for holes": {"bar": "missed, with an error in a change of 0.63 eV, where 0.5 was allowed and predicting no change gives 1.03", "least_change_taken_as_resolved": "0.65 eV"}}, "failed": {"barrier for electrons": "an error in a change of 1.63 eV, against a bar of 0.50 and 1.60 for predicting no change"}}, "known_limit": "Against 12 measured cases on GaN and SiC, ten of this method's conduction edges were within about 0.8 eV, as often high as low. MgO's was about 3 eV too low, and that of an oxide of Al and Ti 1.5 eV too high. So a change in the barrier for electrons between insulators was no better than predicting none.", "caveats": ["By our own rule, a cell is partly crystallised if its cations' strongest Bragg peak is over half a perfect crystal's. Glassy ones have 0.15 to 0.4 of it, and some lie between.", "The hybrid's gaps of these glasses can miss those of real films by about 2 eV either way. Silica's is 9.9 eV against a measured 8.9 (Afanas'ev and Stesmans, 2000), and MgO's barriers on GaN are 2.3 eV for holes and 0.1 for electrons, against a measured 1.2 and 2.8 (Supardan and colleagues, 2019)."], "against_photoemission": "This very pair wasn't compared. In the check's Al₂O₃ on GaN, the insulator's conduction edge over the channel's valence edge is 0.13 eV above the median of 3 series of measurements (whose values span 0.8 eV), and the barrier for holes is within 0.1 eV of the median of 2 series of measurements (whose values span 0.8 eV). This design may miss by another amount.", "percent_of_stacks_with_a_gap": 100.0, "channel_gap_ev": 3.154, "values": {"electron_barrier_ev": 2.596, "hole_barrier_ev": 1.501, "insulator_gap_ev": 7.251, "density_g_cm3": 2.873, "optical_permittivity": 2.635}, "standard_errors_of_sampling": {"electron_barrier_ev": 0.171, "hole_barrier_ev": 0.187, "insulator_gap_ev": 0.145, "density_g_cm3": 0.04, "optical_permittivity": 0.028}, "tests_of_the_structures": {"stacks": {"calculated": 10, "passed": 10}, "cells_of_the_glass": {"calculated": 6, "passed": 6}}, "definitions": "The barrier for holes is the channel's valence edge less the insulator's, and that for electrons is the insulator's conduction edge less the channel's. By our own rule, the glass's valence edge passes over one filled level for every 20 anions, which in oxides usually puts it 0.2 to 0.7 eV under the highest, and with nitrogen can put it further. Its conduction edge passes over up to as many empty levels that are spread over fewer than ten atoms.", "run_times": ["r²SCAN and HSE06 on the channel's crystal in our DFT code (4 atoms): 11 s on 16 vCPUs (Intel Xeon).", "melt and quench of the insulator on the channel with PET-MAD, 10 runs (307 atoms): 722 to 2,619 s each on 16 vCPUs (AMD EPYC, Intel Xeon).", "r²SCAN relaxation of the stack in our DFT code, 10 runs (397 atoms): 293 to 1,126 s each on 16 vCPUs (AMD EPYC, Intel Xeon).", "melt, quench and vibrations of the glass with PET-MAD, on its energy's gradient, 6 runs (125 atoms): 2,302 to 2,763 s each on 4 vCPUs (Intel Xeon).", "r²SCAN relaxation of the glass in our DFT code, 6 runs (125 atoms): 139 to 656 s each on 16 vCPUs (AMD EPYC).", "levels of the glass in our DFT code, once with HSE06 and twice with dielectric-dependent PBE0, 6 runs (125 atoms): 129 to 188 s each on 16 vCPUs (AMD EPYC)."]}